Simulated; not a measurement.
{"step": "SiBrI* → SiI* + Br*", "face": "C54-TiSi₂(131)", "about": "Part of a network of reactions for the thermal atomic layer deposition of TiSi2 on itself. The slab was cut from the crystal at rev-vdW-DF2's lattice (a = 4.805, b = 8.267, c = 8.541 Å), and is 7.5 Å thick, with its lowest 50% of atoms held and Si and Ti outermost. In rev-vdW-DF2 its surface energy is 10% above that of the lowest face that was tried, (111), at chemical potentials midway between those of the film's equilibria with its two neighbouring solids. In rev-vdW-DF2's tests of this slab with Cl, CO and an adatom, a finer k-mesh than the energies' moved an energy of adsorption by up to 0.01 eV (0.8%), a wider cell (where the site was the same) by 0.008 eV (0.5%), and more held layers by 0.01 eV (0.7%), where the percentages are of those energies' mean size. By rev-vdW-DF2's static energies this ending would take up more Si even at the film's Si-poor limit, so a lone fragment here binds to a face that would probably be partly covered. The film is taken to be this form of the crystal, though it may grow in another, or be amorphous.", "method": "Plane-wave PAW DFT in our DFT code. rev-vdW-DF2 made the structures and vibrations, from starts that learned potentials proposed, and r²SCAN+rVV10, optB88-vdW and RPBE are single points on those structures. optB88-vdW is close kin to rev-vdW-DF2, so their agreement shows little, and RPBE has no dispersion, so it binds large fragments too weakly. A star marks what is adsorbed. Each fragment is alone in its cell on a clean face, where a film that grows is crowded and rough. Energies are electronic, with no zero-point energy unless they say so. The slab is Ti24Si48, with its lowest 36 atoms held, in a cell of 1.11 nm² by 25 Å, with a dipole correction. Its k-mesh is 2×2 shifted for structures and 3×3 shifted for energies, which are extrapolated from a Gaussian smearing of 0.2 eV. Each energy had a search for lower electronic states. rev-vdW-DF2's also tested for a magnet, and the other methods have spin only where it found one. Wavenumbers are with the slab held still, so by the reduced mass the stretch of a bond to one of its atoms is too low, by up to about half where that atom is much the lighter. Reactants and products are each at their lowest found, and apart, from runs that aren't among those timed here. Atoms count as bonded within 1.22 times the sum of their covalent radii plus 0.1 Å, and hollows of different stacking aren't told apart.", "search": "The learned potential PET-MAD began 18 scans and 40 guesses with the bonds half made, and refined the lowest, which it also tried at 24 other places. Another learned potential climbed from 32 copies of the lowest tops. A second search began from a low pose of SiBrI* that DFT had relaxed, and DFT also tried pulling that apart. DFT tried 3 of the lowest paths, and a lower one may exist. Moves between sites and conformers are taken to be faster than the step. One calculator jumped between all these structures, which is the likely cause of any warning on its trajectory's energy.", "known_errors": ["Against 15 barriers of small molecules on Ru, Rh, Ir and NiAl, derived from measurements (three are those of functionals that match molecular beams, one of them RPBE), the mean absolute error was 0.41 eV (46% of the mean size) in rev-vdW-DF2, 0.50 (55%) in r²SCAN+rVV10, 0.35 (39%) in optB88-vdW and 0.16 (18%) in RPBE. On average rev-vdW-DF2 put the 7 from the gas 0.56 eV (77%) too low, the 5 splittings on the surface 0.29 eV (31%) too low and the 3 recombinations 0.28 eV (22%) too high. In rev-vdW-DF2, 29 differences between them of over 0.2 eV (0.87 on average) were 58% off, and 86% had the right sign. So rev-vdW-DF2 missed our pass mark (0.2 eV and 25%, with differences under 50% off and 85% right in sign). RPBE met it. Trends between faces are barely tested. No measured case had a halogen, a precursor or a large ligand, or was on Mo or a silicide.", "A random 162 steps were searched again on PET-MAD alone, about three times as hard and from another seed. In rev-vdW-DF2 its top was over 0.1 eV lower (about 14% of a typical barrier) in 24, and that much higher in 11. Only 10 of the lower ones were converged saddles that lead to the products, and those were at most 0.5 eV lower.", "As a test of the program alone, VASP made r²SCAN+rVV10 single points on the same structures for 1099 steps of smaller fragments without spin. Its barriers differed from our DFT code's by a mean 0.004 eV (0.6% of their mean size), and by at most 0.03."], "outcome": "The top is a saddle that was converged on DFT's forces, with a negative curvature along its mode. DFT relaxations from its two sides gave the structures before and after it. Those could stop at 0.05 eV/Å, so either may be a shelf and no true minimum.", "top_above_the_reactants_eV": {"rev-vdW-DF2": 0.0, "r²SCAN+rVV10": 0.0, "optB88-vdW": 0.02, "RPBE": 0.01, "range": "0.02 eV, of values near zero (0.02 eV without RPBE)"}, "reaction_energy_eV": {"rev-vdW-DF2": -0.53, "r²SCAN+rVV10": -0.49, "optB88-vdW": -0.56, "RPBE": -0.59, "range": "0.10 eV, 18% of their mean size (0.07 eV without RPBE)", "signs": "agree"}, "rates": {"about": "By transition-state theory, at kT/h over the highest in free energy of the top and the two sides, with no tunnelling, diffusion or count of equivalent paths. Where two fragments meet, a constant is per site, and is to be multiplied by both coverages. The adsorbate's atoms vibrate harmonically on a rigid slab, with imaginary modes and those under 50 cm⁻¹ raised to that, which understates the entropy of what is loosely bound.", "°C": [200, 300, 400], "forward": {"rev-vdW-DF2_zero_point_change_to_the_top_eV": -0.01, "rev-vdW-DF2_prefactor_over_the_top_at_300_°C_per_s": "1.4e+12", "log10_rate_constant_per_s": {"rev-vdW-DF2": [12.2, 12.2, 12.2], "r²SCAN+rVV10": [12.2, 12.2, 12.2], "optB88-vdW": [12.0, 12.1, 12.1], "RPBE": [12.1, 12.2, 12.2], "range": [0.2, 0.1, 0.1], "range_without_RPBE": [0.2, 0.1, 0.1]}}, "backward": {"rev-vdW-DF2_zero_point_change_to_the_top_eV": 0.0, "rev-vdW-DF2_prefactor_over_the_top_at_300_°C_per_s": "8.5e+11", "log10_rate_constant_per_s": {"rev-vdW-DF2": [6.2, 7.2, 7.9], "r²SCAN+rVV10": [6.7, 7.6, 8.2], "optB88-vdW": [5.7, 6.8, 7.5], "RPBE": [5.5, 6.6, 7.4], "range": [1.2, 1.0, 0.8], "range_without_RPBE": [1.0, 0.8, 0.7]}}}, "in_rev-vdW-DF2": {"apart": {"SiBrI*": "Br to 1 Ti; Si to 3 Si and 2 Ti; I to 1 Ti", "Br*": "Br to 1 Ti", "SiI*": "Si to 3 Si and 2 Ti; I to 1 Ti"}, "along_the_path": {"before": {"eV_against_the_top_on_the_structures_mesh": -0.02, "parting_Br1–Si2_Å": 2.35, "bonded": "Br to 1 Ti; Si to 3 Si and 2 Ti; I to 1 Ti"}, "top": {"eV_against_the_top_on_the_structures_mesh": 0.0, "parting_Br1–Si2_Å": 2.5, "bonded": "Br to 1 Ti; Si to 3 Si and 2 Ti; I to 1 Ti"}, "after": {"eV_against_the_top_on_the_structures_mesh": -0.45, "parting_Br1–Si2_Å": 4.15, "bonded": "Br to 2 Ti; Si to 3 Si and 2 Ti; I to 1 Ti"}}, "at_the_top": {"bonds_to_the_slab_Å": {"Br1–Ti(s)": [2.66], "Si2–Si(s)": [2.34, 2.38, 2.5], "Si2–Ti(s)": [2.76, 2.81], "I3–Ti(s)": [2.78]}, "own_bonds_Å": {"Br1–Si2": 2.5, "Si2–I3": 2.81}, "bader_charge_e": -0.77, "bader_charges_e": {"Br1": -0.54, "Si2": 0.19, "I3": -0.42}, "work_function_eV": {"clean": 4.38, "with_it": 4.67}, "d_band_centre_of_the_bonded_atoms_when_clean_eV": 0.95, "largest_move_of_a_slab_atom_Å": 0.19, "wavenumbers_cm-1": "8i 34 46 79 108 134 229 277 326", "structure_Å": "Br1 0.00 0.00 2.59; Si2 0.92 1.70 1.01; I3 3.01 2.35 2.78; Ti(s) -0.21 -0.61 0.02; Si(s) 2.01 0.47 -0.70; Si(s) -0.99 1.74 -0.60; Si(s) 0.79 3.78 -0.04; Ti(s) 3.42 2.51 0.03"}}, "notes": ["Past the top further bonds part, to give Br* + I* + Si*, so the path doesn't end at the equation's products, and any backward rate follows only from detailed balance."], "doubts": ["Some of these results are doubtful; see the notes after them."], "notes_on_the_results": {"doubts": ["SiBrI* is 0.81 eV higher in rev-vdW-DF2 in the lowest pose found with no bond past the usual limit."]}, "run_times": ["a search for a fragment's poses with the learned potential PET-MAD (75 atoms): 650 s on 16 vCPUs (Intel Xeon).", "a search for a step's saddles with the learned potential PET-MAD, 2 runs (75 atoms): 833 to 992 s each on 16 vCPUs (Intel Xeon).", "rev-vdW-DF2 search for a saddle and its ends in our DFT code, with the learned potential PET-MAD choosing the steps, 4 runs (75 atoms): 348 to 773 s each on 16 vCPUs (AMD EPYC, Intel Xeon).", "rev-vdW-DF2 relaxation of a slab in our DFT code (72 atoms): 31 s on 16 vCPUs (AMD EPYC).", "rev-vdW-DF2 single point on a slab in our DFT code, with a search for lower electronic states, 3 runs (72 to 75 atoms): 14 to 344 s each on 16 vCPUs (AMD EPYC).", "r²SCAN+rVV10 single point on a slab in our DFT code, with a search for lower electronic states, 2 runs (72 to 75 atoms): 104 to 132 s each on 16 vCPUs (AMD EPYC, Intel Xeon).", "optB88-vdW single point on a slab in our DFT code, with a search for lower electronic states, 2 runs (72 to 75 atoms): 31 to 129 s each on 16 vCPUs (AMD EPYC, Intel Xeon).", "RPBE single point on a slab in our DFT code, with a search for lower electronic states, 2 runs (72 to 75 atoms): 38 to 40 s each on 16 vCPUs (Intel Xeon).", "searches for saddles and their ends with a learned potential, and not DFT (75 atoms): 25 s on one shared H100.", "rev-vdW-DF2 force constants of an adsorbate by finite differences in our DFT code (75 atoms): 201 s on 16 vCPUs (AMD EPYC)."]}